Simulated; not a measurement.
{"formula": "Ca2ScIrO6", "space_group": "P2_1/c", "property": "magnetic ground state among collinear orders", "method": {"name": "r²SCAN", "program": "dft", "known_error": "On oxides and halides that come out as metals without a U in our tests, it told rightly whether a magnet has a net moment or is an antiferromagnet in 25 of 44, and gave moments to 32 of 38 that have no magnetic order. Its competing phases and elements may have used any of our builds. Put on one zero, their energies agreed within 0.13 meV per atom in nine of ten, but about one magnetic run in fifty ended in another state."}, "notes": ["The moments are spins alone, and a site's is that within a sphere whose radius is about 0.4 of its atom's shortest bond. That holds only a third to three quarters of a 4d or 5d ion's spin.", "A label such as O1 counts that element's sites, in the structure's order.", "The values with spin–orbit coupling rest on a further run, with no atom moved and the spins started along c. All the others leave it out.", "Without a U, r²SCAN can turn an insulating oxide or halide with moments into a metal.", "The magnetic orders were compared without spin–orbit coupling, which is strong on Ir, and can change which is lowest.", "r²SCAN can give a metal moments that are too large, or that the real one lacks, and can choose the wrong order."], "caution": "Some of these results are doubtful; see the notes after them.", "values": {"magnetic_order": "ferromagnetic", "kind_of_order_is_decided_in_this_method": true, "net_moment_μB_per_formula_unit": 2.0, "magnetisation_T": 0.2, "site_moments_μB": {"Ir": 0.84, "O1": 0.13, "O2": 0.12, "O3": 0.13}, "spin_polarisation_at_fermi_level_percent": -100, "whole_band_gap_of_the_insulating_spin_eV": 2.97, "with_spin_orbit": {"sizes_of_spin_moments_μB": {"Ir": 0.73}, "net_spin_moment_μB_per_formula_unit": 1.74}, "without_it_on_the_same_k_points": {"sizes_of_spin_moments_μB": {"Ir": 0.84}, "net_spin_moment_μB_per_formula_unit": 2.0}, "list_of_orders": [{"order": "parallel spins", "energy_meV_per_magnetic_atom": 0}, {"order": "spins opposed in half of the Ir–Ir pairs at 5.44 Å, none at 5.50 Å and none at 5.61 Å", "energy_meV_per_magnetic_atom": 17.9}, {"order": "spins opposed in none of the Ir–Ir pairs at 5.44 Å, half at 5.50 Å and none at 5.61 Å", "energy_meV_per_magnetic_atom": 32}, {"order": "spins opposed in all of the Ir–Ir pairs at 5.44 Å, none at 5.50 Å and none at 5.61 Å", "energy_meV_per_magnetic_atom": 33}]}, "structure": {"cell": {"a": 5.443, "b": 5.61, "c": 9.472, "beta": 124.76}, "sites": [["Ca", "4e", 0.2637, 0.0543, 0.7498], ["Sc", "2a", 0, 0, 0], ["Ir", "2d", 0.5, 0, 0.5], ["O", "4e", 0.1648, 0.0286, 0.2579], ["O", "4e", 0.2567, 0.6976, 0.0477], ["O", "4e", 0.3572, 0.2118, 0.0498]], "relaxed_in": "r²SCAN", "starting_structure": "a calculated one from the Alexandria database"}, "ground_state": {"method": "r²SCAN", "program": "dft", "energy_above_hull_meV_per_atom": 0}, "notes_on_the_results": {"notes": ["By their coarse meshes of k-points, the list's energies can be several meV off.", "The polarisation is averaged over about 0.1 eV, and is negative since it favours the minority spin.", "This is the lowest state found from ten collinear starts. The list's distances and energies, per Ir, are from rougher runs with fewer k-points, on the structure relaxed from parallel spins. With the two compared states relaxed and with the full k-points, the best other state (spins opposed in all of the pairs at 5.44 Å, half at 5.50 Å and all at 5.61 Å) lies 8.5 meV per Ir higher. The gap depends on the magnetic order: on the k-points of the final runs in r²SCAN, an order with opposed spins at +8.5 meV per Ir has a gap of about 0.3 eV, where the given order has none. The list leaves out further states, from +44 up.", "It is a half-metal, with its gap in the majority spin.", "Spin–orbit coupling takes the ground state's density of states at the Fermi level from 0.32 to 0.25 per eV per atom.", "By the formula's charges, its Ir has four 5d electrons, and in an octahedron spin–orbit coupling usually leaves such an ion with no moment (J = 0). So the real crystal may well have no moments on Ir, and no order of them. In our tests K₂OsBr₆ and Ba₂YIrO₆ kept their moments even with the coupling, though both are really non-magnetic (Warzanowski et al., doi:10.1103/PhysRevB.108.125120, 2023; and Hammerath et al., arXiv:1707.06027, 2017)."]}}